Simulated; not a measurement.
{"formula": "Nd10OSe14", "space_group": "I4_1/acd", "property": "relaxed structure and ground state", "method": {"name": "rVV10", "program": "VASP 6.6.1", "in_general": "The crystal is relaxed with density functional theory in VASP, a plane-wave PAW code, using rVV10, a nonlocal van der Waals functional, with spin. DFT starts from a learned potential's guess (PET-MAD or PET-OMat) where that lies near the starting structure, and from the starting structure too where the guess goes far. A few collinear magnetic orders are tried wherever a moment survives, and the relaxation keeps the starting symmetry unless such an order lowers it. All this is at 0 K, for perfectly ordered crystals, without zero-point energy, spin–orbit coupling or a Hubbard U. VASP gives the energies, forces and stresses, and our own optimiser moves the atoms and the cell, with the stress corrected for the finite cutoff.", "caveats": ["Holding 4f in the core can leave false steps in formation energy against La and Lu, which keep it in the valence. We haven't measured them in rVV10. A frozen 4f shell overstates the lanthanides' contraction. In our r²SCAN tests against measured cells, insulators' volumes were typically 2% too large with Pr or Nd and 1 to 2% too small with Dy to Tm, against 0.5% too large with Y, La or Lu.", "Our PAW files hold the 4f electrons of Nd in the core, as those of a trivalent ion, so its 4f moments and levels are left out unless a method treats that shell by name."]}, "notes": ["Nd is calculated as trivalent, with its 4f electrons held in the core, so their moment and levels are left out.", "Holding 4f in the core can leave false steps in formation energy against La and Lu, which keep it in the valence. We haven't measured them in rVV10. A frozen 4f shell overstates the lanthanides' contraction. In our r²SCAN tests against measured cells, insulators' volumes were typically 2% too large with Pr or Nd and 1 to 2% too small with Dy to Tm, against 0.5% too large with Y, La or Lu."], "values": {"volume_Å3_per_atom": 26.48, "density_g_per_cm3": 6.43, "formation_energy_eV_per_atom": -1.996, "band_gap_eV": 1.38, "least_direct_gap_eV": 1.4, "magnetic_order_without_4f_moments": "none"}, "structure": {"origin_choice": 2, "cell": {"a": 15.868, "c": 21.034}, "sites": [["Nd", "16f", 0.1331, 0.3831, 0.125], ["Nd", "32g", 0.0043, 0.1218, 0.8095], ["Nd", "32g", 0.1296, 0.027, 0.0475], ["O", "8a", 0, 0.25, 0.375], ["Se", "16e", 0.3537, 0, 0.25], ["Se", "32g", 0.0223, 0.1189, 0.5028], ["Se", "32g", 0.0388, 0.0702, 0.1718], ["Se", "32g", 0.1558, 0.0713, 0.9069]], "relaxed_in": "rVV10", "starting_structure": "a measured one from the Crystallography Open Database", "before_relaxation": {"space_group": "I4_1/acd", "origin_choice": 2, "cell": {"a": 15.598, "c": 20.629}, "sites": [["Nd", "16f", 0.1338, 0.3838, 0.125], ["Nd", "32g", 0.0046, 0.1208, 0.8093], ["Nd", "32g", 0.1296, 0.0269, 0.0474], ["O", "8a", 0, 0.25, 0.375], ["Se", "16e", 0.354, 0, 0.25], ["Se", "32g", 0.0225, 0.1188, 0.5024], ["Se", "32g", 0.0388, 0.0706, 0.1716], ["Se", "32g", 0.157, 0.0711, 0.9073]]}}, "measured": ["The calculation began from the structure of COD 1508489 (Weber et al., Crystals, 2012, doi:10.3390/cryst2031136)."], "notes_on_the_results": {"notes": ["Relaxed Nd₁₀OSe₁₄: space group I4_1/acd, 100 atoms in the primitive cell, 26.48 Å³ per atom, 6.43 g/cm³", "Neighbours: Nd1 has 8 Se at 2.99 to 3.22 Å. Nd2 has 1 O at 2.46 Å and 7 Se at 2.93 to 3.47 Å [1 more Se at 4.09 Å]. Nd3 has 8 Se (7 at 2.97 to 3.10 and 1 at 3.61 Å) and 1 Nd at 3.88 Å. O has 4 Nd at 2.46 Å. Se1 has 6 Nd (2 at 2.99 and 4 at 3.22 Å). Se2 has 5 Nd at 2.93 to 3.47 Å. Se3 has 5 Nd at 2.99 to 3.15 Å. Se4 has 6 Nd at 3.02 to 3.61 Å.", "Formation energy: −1.996 eV per atom, from double hcp Nd (space group P6_3/mmc), O₂ molecules and trigonal Se (space group P3_121).", "Magnetism: no moments survive from a start with parallel spins. Nd's 4f moment is left out, since its 4f electrons are held in the core.", "Band gap (rVV10): 1.38 eV, indirect, from Γ to a point near k = (0, 0, 0.33). At their nearest, the two edges' k-points lie 0.10 Å⁻¹ apart. The least direct gap is 1.40 eV, at Γ. Here k is in the reciprocal axes of the conventional cell."]}, "run_times": {"this_calculation": ["The learned potential PET-OMat, first guess at the structure, which DFT may not use (100 atoms): 11 s on 4 vCPUs (AMD EPYC).", "VASP, rVV10 single point, 2 runs (100 atoms): 38 min (4 k-points, spin-polarised, light settings) and 41 min (2×2×2 k-mesh) on 32 vCPUs.", "The learned potential PET-OMat, finite-difference Hessian to precondition DFT's relaxation (100 atoms): 19 s on 4 vCPUs (AMD EPYC).", "VASP, rVV10 relaxation (100 atoms, 4 k-points, 3 steps): 74 min on 32 vCPUs (Intel Xeon).", "VASP, rVV10 single point with band energies (100 atoms, 4 k-points, bands at 39 k-points): 2.8 h on 32 vCPUs (Intel Xeon).", "Together these used 171 vCPU-hours."]}}